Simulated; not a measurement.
{"series": "Responses to fields and strains: Zn0.67Mg0.33O with 2n Li on cation sites and n anion vacancies, in a cell of 48 formula units, stress-free", "what_changes": "the number n", "about": "These values are gathered from the members' own records, and the series may have further members that aren't given here. A pair of members is compared in the methods that have both. The methods disagree on it if two put it in opposite orders, each by more than any stated margin, and it's otherwise too close to tell if one is within that margin. Signs are counted likewise. A percentage is null where the mean size is within the margin. Agreement between methods doesn't show that they're right.", "quantities": [{"quantity": "the wurtzite phase's static permittivity along c", "methods_and_checks": ["DFT, for one domain at 0 K, from structures that the learned potential PET-MAD proposed. Each functional has its own relaxations. Against measurements, the static permittivity of stress-free cells in r²SCAN+rVV10 had errors of +12 to +18% (2 values) in ZnO and its alloys."], "members": [{"member": "n = 0 (Zn32Mg16O48)", "r²SCAN+rVV10": 8.22, "r²SCAN": 8.32, "PBEsol": 9.02, "LDA": 8.49, "HSE06": 8.06}, {"member": "n = 1 (Zn30Mg16Li2O47)", "r²SCAN+rVV10": 8.31, "r²SCAN": 8.37, "PBEsol": 9.03, "LDA": 8.54, "HSE06": 8.08}, {"member": "n = 2 (Zn28Mg16Li4O46)", "r²SCAN+rVV10": 8.13, "r²SCAN": 8.17, "PBEsol": 8.77, "LDA": 8.31, "HSE06": 7.94}], "agreement": {"margin": 0.05, "all methods": {"on_each_member's_sign": {"agree": 3, "disagree": 0}, "on_each_pair's_order": {"agree": 2, "disagree": 0, "too_close_to_tell": 1}}, "r²SCAN against r²SCAN+rVV10": {"on_each_member's_sign": {"agree": 3, "disagree": 0}, "on_each_pair's_order": {"agree": 2, "disagree": 0, "too_close_to_tell": 1}, "mean_difference": 0.0667, "mean_absolute_difference_as_percent_of_the_mean_size": 0.8, "mean_absolute_difference_in_changes_between_members_as_percent_of_their_mean_size": 33.3}, "PBEsol against r²SCAN+rVV10": {"on_each_member's_sign": {"agree": 3, "disagree": 0}, "on_each_pair's_order": {"agree": 2, "disagree": 0, "too_close_to_tell": 1}, "mean_difference": 0.72, "mean_absolute_difference_as_percent_of_the_mean_size": 8.8, "mean_absolute_difference_in_changes_between_members_as_percent_of_their_mean_size": 88.9}, "LDA against r²SCAN+rVV10": {"on_each_member's_sign": {"agree": 3, "disagree": 0}, "on_each_pair's_order": {"agree": 2, "disagree": 0, "too_close_to_tell": 1}, "mean_difference": 0.227, "mean_absolute_difference_as_percent_of_the_mean_size": 2.8, "mean_absolute_difference_in_changes_between_members_as_percent_of_their_mean_size": 50.0}, "HSE06 against r²SCAN+rVV10": {"on_each_member's_sign": {"agree": 3, "disagree": 0}, "on_each_pair's_order": {"agree": 2, "disagree": 0, "too_close_to_tell": 1}, "mean_difference": -0.193, "mean_absolute_difference_as_percent_of_the_mean_size": 2.4, "mean_absolute_difference_in_changes_between_members_as_percent_of_their_mean_size": 38.9}}}, {"quantity": "the wurtzite phase's e33, in C/m²", "methods_and_checks": ["DFT, for one domain at 0 K, from structures that the learned potential PET-MAD proposed. Each functional has its own relaxations. Against measurements, the constants e of stress-free cells in r²SCAN+rVV10 had errors of +9 to +43% (3 values) in ZnO and its alloys."], "members": [{"member": "n = 0 (Zn32Mg16O48)", "r²SCAN+rVV10": 1.45, "r²SCAN": 1.39, "PBEsol": 1.38, "LDA": 1.45, "HSE06": 1.31}, {"member": "n = 1 (Zn30Mg16Li2O47)", "r²SCAN+rVV10": 1.49, "r²SCAN": 1.43, "PBEsol": 1.42, "LDA": 1.49, "HSE06": 1.35}, {"member": "n = 2 (Zn28Mg16Li4O46)", "r²SCAN+rVV10": 1.46, "r²SCAN": 1.39, "PBEsol": 1.37, "LDA": 1.45, "HSE06": 1.33}], "agreement": {"margin": 0.015, "all methods": {"on_each_member's_sign": {"agree": 3, "disagree": 0}, "on_each_pair's_order": {"agree": 2, "disagree": 0, "too_close_to_tell": 1}}, "r²SCAN against r²SCAN+rVV10": {"on_each_member's_sign": {"agree": 3, "disagree": 0}, "on_each_pair's_order": {"agree": 2, "disagree": 0, "too_close_to_tell": 1}, "mean_difference": -0.0633, "mean_absolute_difference_as_percent_of_the_mean_size": 4.3, "mean_absolute_difference_in_changes_between_members_as_percent_of_their_mean_size": 25.0}, "PBEsol against r²SCAN+rVV10": {"on_each_member's_sign": {"agree": 3, "disagree": 0}, "on_each_pair's_order": {"agree": 2, "disagree": 0, "too_close_to_tell": 1}, "mean_difference": -0.0767, "mean_absolute_difference_as_percent_of_the_mean_size": 5.2, "mean_absolute_difference_in_changes_between_members_as_percent_of_their_mean_size": 50.0}, "LDA against r²SCAN+rVV10": {"on_each_member's_sign": {"agree": 3, "disagree": 0}, "on_each_pair's_order": {"agree": 2, "disagree": 0, "too_close_to_tell": 1}, "mean_difference": -0.00333, "mean_absolute_difference_as_percent_of_the_mean_size": 0.2, "mean_absolute_difference_in_changes_between_members_as_percent_of_their_mean_size": 25.0}, "HSE06 against r²SCAN+rVV10": {"on_each_member's_sign": {"agree": 3, "disagree": 0}, "on_each_pair's_order": {"agree": 2, "disagree": 0, "too_close_to_tell": 1}, "mean_difference": -0.137, "mean_absolute_difference_as_percent_of_the_mean_size": 9.3, "mean_absolute_difference_in_changes_between_members_as_percent_of_their_mean_size": 25.0}}}, {"quantity": "the wurtzite phase's d33 with its plane clamped, in pm/V", "methods_and_checks": ["DFT, for one domain at 0 K, from structures that the learned potential PET-MAD proposed. Each functional has its own relaxations. Against measurements, the constants d of stress-free cells in r²SCAN+rVV10 had errors of +71 to +122% (2 values) in ZnO and its alloys."], "members": [{"member": "n = 0 (Zn32Mg16O48)", "r²SCAN+rVV10": 7.35, "r²SCAN": 7.04, "PBEsol": 7.26, "LDA": 7.02, "HSE06": 6.65}, {"member": "n = 1 (Zn30Mg16Li2O47)", "r²SCAN+rVV10": 8.54, "r²SCAN": 8.14, "PBEsol": 8.38, "LDA": 8.14, "HSE06": 7.56}, {"member": "n = 2 (Zn28Mg16Li4O46)", "r²SCAN+rVV10": 9.04, "r²SCAN": 8.53, "PBEsol": 8.7, "LDA": 8.54, "HSE06": 7.98}], "agreement": {"margin": 0.05, "all methods": {"on_each_member's_sign": {"agree": 3, "disagree": 0}, "on_each_pair's_order": {"agree": 3, "disagree": 0}}, "r²SCAN against r²SCAN+rVV10": {"on_each_member's_sign": {"agree": 3, "disagree": 0}, "on_each_pair's_order": {"agree": 3, "disagree": 0}, "mean_difference": -0.407, "mean_absolute_difference_as_percent_of_the_mean_size": 4.9, "mean_absolute_difference_in_changes_between_members_as_percent_of_their_mean_size": 11.8}, "PBEsol against r²SCAN+rVV10": {"on_each_member's_sign": {"agree": 3, "disagree": 0}, "on_each_pair's_order": {"agree": 3, "disagree": 0}, "mean_difference": -0.197, "mean_absolute_difference_as_percent_of_the_mean_size": 2.4, "mean_absolute_difference_in_changes_between_members_as_percent_of_their_mean_size": 14.8}, "LDA against r²SCAN+rVV10": {"on_each_member's_sign": {"agree": 3, "disagree": 0}, "on_each_pair's_order": {"agree": 3, "disagree": 0}, "mean_difference": -0.41, "mean_absolute_difference_as_percent_of_the_mean_size": 4.9, "mean_absolute_difference_in_changes_between_members_as_percent_of_their_mean_size": 10.1}, "HSE06 against r²SCAN+rVV10": {"on_each_member's_sign": {"agree": 3, "disagree": 0}, "on_each_pair's_order": {"agree": 3, "disagree": 0}, "mean_difference": -0.913, "mean_absolute_difference_as_percent_of_the_mean_size": 11.0, "mean_absolute_difference_in_changes_between_members_as_percent_of_their_mean_size": 21.3}}}, {"quantity": "the wurtzite phase's thickness coupling kt², in %", "methods_and_checks": ["DFT, for one domain at 0 K, from structures that the learned potential PET-MAD proposed. Each functional has its own relaxations. This quantity wasn't checked against measurements in ZnO."], "members": [{"member": "n = 0 (Zn32Mg16O48)", "r²SCAN+rVV10": 12.8, "r²SCAN": 11.7, "PBEsol": 11.2, "LDA": 11.9, "HSE06": 10.9}, {"member": "n = 1 (Zn30Mg16Li2O47)", "r²SCAN+rVV10": 14.8, "r²SCAN": 13.6, "PBEsol": 12.9, "LDA": 13.8, "HSE06": 12.4}, {"member": "n = 2 (Zn28Mg16Li4O46)", "r²SCAN+rVV10": 15.5, "r²SCAN": 14.1, "PBEsol": 13.3, "LDA": 14.4, "HSE06": 13.1}], "agreement": {"margin": 0.15, "all methods": {"on_each_member's_sign": {"agree": 3, "disagree": 0}, "on_each_pair's_order": {"agree": 3, "disagree": 0}}, "r²SCAN against r²SCAN+rVV10": {"on_each_member's_sign": {"agree": 3, "disagree": 0}, "on_each_pair's_order": {"agree": 3, "disagree": 0}, "mean_difference": -1.23, "mean_absolute_difference_as_percent_of_the_mean_size": 8.6, "mean_absolute_difference_in_changes_between_members_as_percent_of_their_mean_size": 11.1}, "PBEsol against r²SCAN+rVV10": {"on_each_member's_sign": {"agree": 3, "disagree": 0}, "on_each_pair's_order": {"agree": 3, "disagree": 0}, "mean_difference": -1.9, "mean_absolute_difference_as_percent_of_the_mean_size": 13.2, "mean_absolute_difference_in_changes_between_members_as_percent_of_their_mean_size": 22.2}, "LDA against r²SCAN+rVV10": {"on_each_member's_sign": {"agree": 3, "disagree": 0}, "on_each_pair's_order": {"agree": 3, "disagree": 0}, "mean_difference": -1.0, "mean_absolute_difference_as_percent_of_the_mean_size": 7.0, "mean_absolute_difference_in_changes_between_members_as_percent_of_their_mean_size": 7.4}, "HSE06 against r²SCAN+rVV10": {"on_each_member's_sign": {"agree": 3, "disagree": 0}, "on_each_pair's_order": {"agree": 3, "disagree": 0}, "mean_difference": -2.23, "mean_absolute_difference_as_percent_of_the_mean_size": 15.5, "mean_absolute_difference_in_changes_between_members_as_percent_of_their_mean_size": 18.5}}}, {"quantity": "the wurtzite phase's C33, in GPa", "methods_and_checks": ["DFT, for one domain at 0 K, from structures that the learned potential PET-MAD proposed. Each functional has its own relaxations. Against measurements, the stiffness of stress-free cells in r²SCAN+rVV10 had errors of −19 to +14% (5 values) in ZnO and its alloys."], "members": [{"member": "n = 0 (Zn32Mg16O48)", "r²SCAN+rVV10": 197.0, "r²SCAN": 197.0, "PBEsol": 190.0, "LDA": 206.0, "HSE06": 198.0}, {"member": "n = 1 (Zn30Mg16Li2O47)", "r²SCAN+rVV10": 175.0, "r²SCAN": 176.0, "PBEsol": 169.0, "LDA": 183.0, "HSE06": 178.0}, {"member": "n = 2 (Zn28Mg16Li4O46)", "r²SCAN+rVV10": 161.0, "r²SCAN": 163.0, "PBEsol": 158.0, "LDA": 170.0, "HSE06": 166.0}], "agreement": {"margin": 1.5, "all methods": {"on_each_member's_sign": {"agree": 3, "disagree": 0}, "on_each_pair's_order": {"agree": 3, "disagree": 0}}, "r²SCAN against r²SCAN+rVV10": {"on_each_member's_sign": {"agree": 3, "disagree": 0}, "on_each_pair's_order": {"agree": 3, "disagree": 0}, "mean_difference": 1.0, "mean_absolute_difference_as_percent_of_the_mean_size": 0.6, "mean_absolute_difference_in_changes_between_members_as_percent_of_their_mean_size": 5.6}, "PBEsol against r²SCAN+rVV10": {"on_each_member's_sign": {"agree": 3, "disagree": 0}, "on_each_pair's_order": {"agree": 3, "disagree": 0}, "mean_difference": -5.33, "mean_absolute_difference_as_percent_of_the_mean_size": 3.0, "mean_absolute_difference_in_changes_between_members_as_percent_of_their_mean_size": 11.1}, "LDA against r²SCAN+rVV10": {"on_each_member's_sign": {"agree": 3, "disagree": 0}, "on_each_pair's_order": {"agree": 3, "disagree": 0}, "mean_difference": 8.67, "mean_absolute_difference_as_percent_of_the_mean_size": 4.9, "mean_absolute_difference_in_changes_between_members_as_percent_of_their_mean_size": 2.8}, "HSE06 against r²SCAN+rVV10": {"on_each_member's_sign": {"agree": 3, "disagree": 0}, "on_each_pair's_order": {"agree": 3, "disagree": 0}, "mean_difference": 3.0, "mean_absolute_difference_as_percent_of_the_mean_size": 1.7, "mean_absolute_difference_in_changes_between_members_as_percent_of_their_mean_size": 11.1}}}]}